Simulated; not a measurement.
{"formula": "AlF3", "space_group": "R-3c", "property": "a dopant's or impurity's charge states, levels and formation energy", "of": {"defect": "Li on Al's site"}, "series": ["Guests on Al's site in AlF3 (R-3c)", "Li on Al's site in different crystals"], "results": {"r²SCAN": {"method": {"name": "r²SCAN supercell at one k-point, searched from several starting structures in PBEsol, corrected for its size, and set against HSE06's band edges", "program": "VASP 6.6.1 for the supercells and the alignment of the band edges, and our DFT code for the host's permittivities, gap in HSE06 and competing phases, with our own scripts for the search, the relaxations and the size correction", "known_error": "As it's run here, against 16 measured levels of s and p elements on a site (12 in Si or Ge), this method was 0.09 eV off on average, or 7% of the gap (34% at worst), where guessing mid-gap is 31% off. That passed our mark. It gave no value for 2 more. The tests of the method as it's run here weren't blind: the calculation, and our rules for which values count, were refined after results on those cases had been seen, though nothing was fitted to them. Formation energies were checked only for 8 interstitial 3d metals in Si, and were 0.43 eV (16%) from measured ones on average, and mostly too low.", "formation_energies": "They are VASP's, and aren't shifted to our DFT code's, since no repeat in that code gave one. Only one of the host's elements is set by our DFT code's formation energy of the host. VASP's PAW files here are lighter, and on 247 binary compounds such files' formation energies differed from our DFT code's by 2% on average, but by up to 0.6 eV an ion in oxides."}, "values": {"stable_charges": null, "transition_levels": null, "formation_energy_with_fermi_level_at_valence_band_top_eV": null, "formation_energy_with_fermi_level_in_mid_gap_eV": null}}, "HSE06": {"method": {"name": "HSE06 supercell at one k-point, with the atoms relaxed from where r²SCAN left them after a search in PBEsol, and also from where the other hybrid did, and corrected for its size", "program": "Our DFT code, after the semilocal runs in VASP 6.6.1, with our own scripts for the search, the relaxations and the size correction", "known_error": "As it's run here, against 18 measured levels of s and p elements on a site (13 in Si or Ge), this method was 0.08 eV off on average, or 9% of the gap (36% at worst), and mostly too high, where guessing mid-gap is 32% off. That passed our mark. The tests of the method as it's run here weren't blind: the calculation, and our rules for which values count, were refined after results on those cases had been seen, though nothing was fitted to them."}, "values": {"stable_charges": null, "transition_levels": null}}, "DD-RSH-CAM": {"method": {"name": "DD-RSH-CAM supercell at one k-point, with the atoms relaxed from where r²SCAN left them after a search in PBEsol, and also from where the other hybrid did, and corrected for its size", "program": "Our DFT code, after the semilocal runs in VASP 6.6.1, with our own scripts for the search, the relaxations and the size correction", "known_error": "As it's run here, against 16 measured levels of s and p elements on a site (13 in Si or Ge), this method was 0.10 eV off on average, or 10% of the gap (42% at worst), and mostly too high, where guessing mid-gap is 31% off. That passed our mark. It gave no value for 2 more. The tests of the method as it's run here weren't blind: the calculation, and our rules for which values count, were refined after results on those cases had been seen, though nothing was fitted to them."}, "values": {"stable_charges": null, "transition_levels": null}}}, "explaining_quantities": {"about": "These are for the first supercell, and the charges that came out stable, except those whose energy is only an estimate. Each functional relaxes from the last one's structure, and stops once it's predicted to gain under 8 meV more (16 in r²SCAN, after its first step), so distances may be a few hundredths of an Å off its own minimum, or still the last one's. One k-point can split bonds that should be equal, by as much as 6% for a soft centre in a narrow gap, and so a splitting of that size doesn't show a real distortion. A guest's move off its site may be false too. Orbitals are Kohn–Sham ones at the supercell's one k-point, which misses the band edges, and count from that functional's own valence-band top with no correction for the cell's charge, so they aren't transition levels. The nearest atoms needn't all be bonded.", "host_band_edges_on_r²SCAN's_structure_with_the_mean_potentials_aligned": {"r²SCAN": {"valence_band_top_eV": 0.0, "conduction_band_bottom_eV": 9.08}, "HSE06": {"valence_band_top_eV": -1.18, "conduction_band_bottom_eV": 9.34}}, "r²SCAN": {"moments_and_shares": "within VASP's atomic spheres", "nearest_atoms_of_the_replaced_atom_Å": {"F": [1.8, 1.8, 1.8, 1.8, 1.8, 1.8]}, "by_charge": {"+1": {"is_settled": false, "nearest_atoms_Å": {"F": [1.86, 1.86, 1.87, 1.87, 1.87, 1.88]}, "guest_off_its_site_Å": 0.04, "largest_move_of_a_host_atom_Å": 0.15, "the_cell's_moment_μB": 3, "moment_on_the_guest_μB": -0.01, "highest_filled_orbital": {"eV": 0.07, "percent_on_the_guest": 0}, "lowest_empty_orbital": {"eV": 0.18, "percent_on_the_guest": 0}}, "-1": {"is_settled": false, "nearest_atoms_Å": {"F": [1.76, 1.91, 1.92, 1.93, 1.93]}, "guest_off_its_site_Å": 0.26, "largest_move_of_a_host_atom_Å": 0.29, "percent_of_the_trapped_carrier_on_the_guest": 0}, "-2": {"is_settled": false, "nearest_atoms_Å": {"F": [1.92, 1.93, 1.93, 1.94, 1.94, 1.95]}, "guest_off_its_site_Å": 0.01, "largest_move_of_a_host_atom_Å": 0.18, "the_cell's_moment_μB": 0, "highest_filled_orbital": {"eV": 1.64, "percent_on_the_guest": 0}, "lowest_empty_orbital": {"eV": 9.93, "percent_on_the_guest": 0}}}}, "HSE06": {"moments_and_shares": "Hirshfeld's and Voronoi's, in our DFT code", "nearest_atoms_of_the_replaced_atom_Å": {"F": [1.8, 1.8, 1.8, 1.8, 1.8, 1.8]}, "by_charge": {"+1": {"is_settled": false, "nearest_atoms_Å": {"F": [1.8, 1.82, 1.82, 1.84, 1.85, 1.86]}, "guest_off_its_site_Å": 0.1, "largest_move_of_a_host_atom_Å": 0.49, "the_cell's_moment_μB": 3, "moment_on_the_guest_μB": 0.0, "highest_filled_orbital": {"eV": 0.01, "percent_on_the_guest": 0}, "lowest_empty_orbital": {"eV": 2.62, "percent_on_the_guest": 0}}, "0": {"is_settled": false, "nearest_atoms_Å": {"F": [1.76, 1.77, 1.86, 1.88, 1.99, 2.04]}, "guest_off_its_site_Å": 0.35, "largest_move_of_a_host_atom_Å": 0.51, "the_cell's_moment_μB": 2, "moment_on_the_guest_μB": 0.0, "highest_filled_orbital": {"eV": 0.89, "percent_on_the_guest": 1}, "lowest_empty_orbital": {"eV": 3.06, "percent_on_the_guest": 0}}, "-1": {"is_settled": false, "nearest_atoms_Å": {"F": [1.77, 1.8, 1.93, 1.95, 2.0, 2.03]}, "guest_off_its_site_Å": 0.31, "largest_move_of_a_host_atom_Å": 0.38, "the_cell's_moment_μB": 1, "moment_on_the_guest_μB": 0.0, "highest_filled_orbital": {"eV": 1.26, "percent_on_the_guest": 0}, "lowest_empty_orbital": {"eV": 3.19, "percent_on_the_guest": 0}}, "-2": {"is_settled": false, "nearest_atoms_Å": {"F": [1.92, 1.93, 1.93, 1.93, 1.94, 1.94]}, "guest_off_its_site_Å": 0.01, "largest_move_of_a_host_atom_Å": 0.17, "the_cell's_moment_μB": 0, "highest_filled_orbital": {"eV": 1.55, "percent_on_the_guest": 0}, "lowest_empty_orbital": {"eV": 11.39, "percent_on_the_guest": 0}}}}, "DD-RSH-CAM": {"moments_and_shares": "Hirshfeld's and Voronoi's, in our DFT code", "nearest_atoms_of_the_replaced_atom_Å": {"F": [1.77, 1.77, 1.77, 1.77, 1.77, 1.77]}, "by_charge": {"+2": {"is_settled": false, "nearest_atoms_Å": {"F": [1.79, 1.8, 1.92, 1.93, 1.95, 1.95]}, "guest_off_its_site_Å": 0.04, "largest_move_of_a_host_atom_Å": 0.75, "the_cell's_moment_μB": 4, "moment_on_the_guest_μB": 0.01, "highest_filled_orbital": {"eV": 0.36, "percent_on_the_guest": 1}, "lowest_empty_orbital": {"eV": 8.79, "percent_on_the_guest": 1}}, "+1": {"is_settled": false, "nearest_atoms_Å": {"F": [1.67, 1.83, 1.88, 1.92, 1.93, 2.06]}, "guest_off_its_site_Å": 0.34, "largest_move_of_a_host_atom_Å": 0.6, "the_cell's_moment_μB": 3, "moment_on_the_guest_μB": 0.01, "highest_filled_orbital": {"eV": 0.79, "percent_on_the_guest": 1}, "lowest_empty_orbital": {"eV": 8.58, "percent_on_the_guest": 1}}, "0": {"is_settled": false, "nearest_atoms_Å": {"F": [1.69, 1.7, 1.89, 1.93, 2.16]}, "guest_off_its_site_Å": 0.51, "largest_move_of_a_host_atom_Å": 0.35, "the_cell's_moment_μB": 2, "moment_on_the_guest_μB": 0.01, "highest_filled_orbital": {"eV": 0.97, "percent_on_the_guest": 0}, "lowest_empty_orbital": {"eV": 9.13, "percent_on_the_guest": 0}}, "-1": {"is_settled": false, "nearest_atoms_Å": {"F": [1.71, 1.88, 1.9, 1.91, 1.92, 2.07]}, "guest_off_its_site_Å": 0.29, "largest_move_of_a_host_atom_Å": 0.31, "the_cell's_moment_μB": 1, "moment_on_the_guest_μB": 0.0, "highest_filled_orbital": {"eV": 1.54, "percent_on_the_guest": 0}, "lowest_empty_orbital": {"eV": 9.25, "percent_on_the_guest": 0}}, "-2": {"is_settled": false, "nearest_atoms_Å": {"F": [1.9, 1.9, 1.91, 1.91, 1.91, 1.91]}, "guest_off_its_site_Å": 0.01, "largest_move_of_a_host_atom_Å": 0.18, "the_cell's_moment_μB": 0, "highest_filled_orbital": {"eV": 1.81, "percent_on_the_guest": 0}, "lowest_empty_orbital": {"eV": 16.46, "percent_on_the_guest": 0}}}}}, "structure": {"host": {"relaxed_in": "r²SCAN", "relaxed_by": "our DFT code", "cell": {"a": 4.884, "c": 12.484}, "sites": [["Al", "6b", 0, 0, 0], ["F", "18e", 0.4135, 0, 0.25]], "starting_structure": "a measured one from the Crystallography Open Database"}, "defect_in_r²SCAN": {"supercell_vectors_Å": [[-4.884, -8.459, 0.0], [-9.768, 0.0, 0.0], [-4.884, -2.82, -8.323]], "the_16_nearest_atoms_from_the_guest_by_charge_Å": {"+1, not settled": [["F", 1.5, 0.35, -1.05], ["F", -1.09, 0.99, -1.14], ["F", 0.45, 1.44, 1.11], ["F", -1.4, -0.39, 1.17], ["F", 0.98, -1.18, 1.07], ["F", -0.54, -1.44, -1.08], ["Al", 2.43, -1.41, 2.14], ["Al", 2.44, 1.44, -2.11], ["Al", -0.03, -2.83, -2.13], ["Al", -0.05, 2.85, 2.13], ["Al", -2.49, -1.44, 2.15], ["F", 3.41, -0.36, 1.06], ["Al", -2.54, 1.4, -2.13], ["F", 1.37, -3.16, -1.04], ["F", 2.02, 2.84, -1.06], ["F", -1.46, 3.18, 1.06]], "-1, not settled": [["F", 0.58, 1.36, 0.96], ["F", 0.92, -1.4, 0.91], ["F", -1.1, 0.93, -1.27], ["F", 1.43, 0.09, -1.29], ["F", -1.62, -0.46, 0.94], ["F", -0.63, -1.58, -1.23], ["Al", -0.05, 2.62, 1.89], ["Al", 2.31, -1.61, 1.88], ["F", -1.5, 2.95, 0.84], ["Al", 2.34, 1.19, -2.22], ["F", -1.09, 1.54, 2.93], ["Al", -2.52, -1.55, 1.9], ["F", 3.37, -0.52, 0.88], ["F", 1.98, 2.68, -1.23], ["Al", -2.49, 1.22, -2.23], ["F", 1.95, -0.18, 2.97]], "-2, not settled": [["F", 0.56, 1.48, 1.1], ["F", -1.57, -0.26, 1.09], ["F", -1.0, 1.22, -1.11], ["F", 1.01, -1.24, 1.1], ["F", 1.58, 0.25, -1.11], ["F", -0.56, -1.49, -1.12], ["Al", 0.03, 2.77, 2.04], ["Al", -2.42, -1.37, 2.04], ["Al", -2.39, 1.4, -2.06], ["Al", 2.4, -1.42, 2.04], ["Al", 2.42, 1.36, -2.06], ["Al", -0.02, -2.79, -2.06], ["F", -1.44, 3.15, 1.03], ["F", -3.46, 0.33, -1.05], ["F", 2.02, 2.82, -1.05], ["F", 3.46, -0.34, 1.03]]}}}, "notes": {"on all the methods": ["Charges from +2 to −2 were calculated, in a supercell of 64 atoms whose images lie 9.8 Å apart. There, at one mean-value k-point, away from Γ, VASP relaxed 21 defect structures with PBEsol, and then, with r²SCAN, the best at each charge that the defect held. A relaxation stops, often at its first step in the second functional, once it is predicted to gain under 4 meV more in the first or 8 meV in the second (16 after its first step), and that gain is counted. One that runs out of steps may have up to 50 meV left. The size correction (after Kumagai and Oba) uses a static permittivity of 4.7 to 5.0 by axis.", "At a charge of 0 at least one starting structure didn't settle, or moved atoms too far out for this cell, and is left out.", "Only the nearest neighbours are listed, so longer bonds may be left out.", "Every value leaves out spin–orbit coupling, which in r²SCAN hardly changes the host's gap.", "The host was relaxed with its symmetry kept. On a coarser k-mesh that both codes took, VASP's gap with the supercell's PAW files differs from our DFT code's in HSE06 by −0.041 eV (−0.4%), and in DD-RSH-CAM by −0.172 eV (−1.1%). The conduction-band bottom is set by our DFT code's gap, so depths below it from VASP's cells would change by as much against VASP's own.", "DD-RSH-CAM's share of exact exchange comes from the electronic permittivity in r²SCAN, and wasn't made self-consistent. Fitted to the screening in the random-phase approximation on r²SCAN's bands, its inverse range is 1.55 Å⁻¹.", "The search can miss a lower structure. In the quickest 59 settled defects of a random sample, twelve further random starting structures at each charge that they held lowered the least energy at some Fermi level by over 0.1 eV in 8, in r²SCAN's first supercell, and by up to 1.3 eV (26% of that gap). This record's search had no such random structures.", "To scale any error here, 0.1 eV is 0.95% of this crystal's gap in HSE06. The tests and other runs of ours that the methods' notes cite mostly used earlier builds of the programs."], "on r²SCAN": ["The band edges are HSE06's, by our DFT code, 10.5 eV apart, with the top placed by VASP. Aligned by the mean electrostatic potential, HSE06's valence-band top lies 1.18 eV below r²SCAN's, and its conduction-band bottom 0.26 eV above r²SCAN's, whose gap is 9.08 eV with the supercell's settings. Unless it is said below, a deep level stays put while those edges move, so its depth changes by that edge's shift.", "The defect's levels aren't settled, since at a charge of 0 a run didn't finish or didn't settle.", "The study goes on without counting those runs of the defect, so none of the numbers below is settled. As the Fermi level rises through the gap, the defect's charge goes from +1 to −1, then −2. (+1/−1) isn't settled: it comes out 1.03 eV above the valence-band top and 9.49 eV below the conduction-band bottom, but would move towards the trapped hole's level by as much as that one is too deep, divided by its change of charge. That comes from the closed shell's own orbital, counted from the band edge, which avoids the self-interaction that spreads such a carrier. This level moves with that edge, so HSE06's shift is no part of its depth.", "At a charge of −2, it has 6 F at 1.94 Å, where Al had 6 F at 1.80 Å. At a charge of +1, with three unpaired electrons and 75% of the atoms' spin on six F, it has 6 F at 1.87 Å, where Al had 6 F at 1.80 Å. At a charge of −1 the defect has the trapped hole. 92% of its orbital is on one F. The F's bond to Al, of 1.69 Å, lengthens by 0.29 Å, and its bond to Li, of 1.95 Å, lengthens by 0.16 Å.", "Formation energy, not settled: 0.22 eV with the Fermi level in mid-gap (3.73 eV at the valence-band top and −10.30 eV at the conduction-band bottom), under the conditions of growth that favour the defect most, with chemical potentials, counted from the elements at 0 K, of −5.34 eV for Li and −12.23 eV for Al, in equilibrium with F₂ gas at 1000 K and 1 bar and solid Li₃AlF₆ from the Materials Project. Where the energy is below zero, the defect would form until it had moved the Fermi level.", "At a charge of −1 the defect can capture an electron from the conduction-band bottom, which frees 5.57 eV. Its luminescence isn't settled, since its levels aren't, so these numbers are only for information. The atoms then move, by 2.1 amu^½ Å in mass-weighted distance, and give 1.98 eV to phonons, so the emission peaks at 3.58 eV. Of that relaxation, 0.68 eV is the correction for the cell's size, mostly for the ions' polarisation beyond it. The motion and its forces are only those within the cell. By the forces that set off that motion, the phonons' mean energy is 63 meV, and so the Huang–Rhys factor is 31. That makes the band 0.84 eV wide at half its height in the cold, and 0.91 eV at 300 K. The two states' parabolas cross 1.6 eV up, which is the classical barrier to capture without light. Any error in HSE06's gap passes into these energies.", "The chemical potentials rest on energies at 0 K in r²SCAN, by our DFT code, of the elements, the host and any competing phases, each relaxed within its symmetry and searched for lower magnetic states in small cells. Those phases were picked from lists of known and predicted crystals by earlier calculations and learned potentials' estimates, so one may have been missed. Unmeasured cells that seem to be only the host with a little of the guest weren't counted."], "on HSE06": ["The defect's levels aren't settled, since at a charge of 0 a run didn't finish or didn't settle. The study goes on without counting those runs of the defect, so none of the numbers below is settled.", "Our DFT code then relaxed the perfect cell and ten of the defect's structures in HSE06, on the same lattice. The perfect cell's atoms moved by up to 0.01 Å, which gained 0.02 eV, and the defect's structures were given the same moves beforehand. The valence-band top and the gap of 10.54 eV are HSE06's by our DFT code for the crystal's own cell, whose atoms were relaxed likewise, but on a k-mesh and with its symmetry kept. That widened the gap by 0.03 eV.", "At each structure's end our DFT code searched for a lower electronic state, with the net spin free. The atoms were held in that search, so it can miss a state that is lower only once they have moved. At a charge of +2 the state that counts is that search's, with four unpaired electrons, and lies 3.25 eV below the state with no net spin from which the search began, which is part of its gain on relaxing.", "At a charge of +2 the defect was also relaxed from the structure and spin that it has in DD-RSH-CAM, which didn't finish soundly. At a charge of +1 the defect was also relaxed from the structure and spin that it has in DD-RSH-CAM, which gave no clearly lower state that it holds tightly. At a charge of 0 the defect was also relaxed from the structure and spin that it has in DD-RSH-CAM, which gave no clearly lower state that it holds tightly. At a charge of −1 the defect was also relaxed from the structure and spin that it has in DD-RSH-CAM, which gave no clearly lower state that it holds tightly.", "That study's energy at a charge of −1 isn't plain r²SCAN's, whose self-interaction tends to spread a carrier. The trapped hole's energy is taken from its orbital, as calculated in the same structure without that carrier.", "At a charge of −2, it has 6 F at 1.93 Å, where Al had 6 F at 1.80 Å. At a charge of −1, with one unpaired electron and 94% of the atoms' spin on two F, it has 6 F at 1.77 to 2.03 Å, where Al had 6 F at 1.80 Å, and lies 0.3 Å off the site. At a charge of 0, with two unpaired electrons and 94% of the atoms' spin on four F, it has 6 F at 1.76 to 2.04 Å, where Al had 6 F at 1.80 Å, and lies 0.3 Å off the site. At a charge of +1, with three unpaired electrons and 94% of the atoms' spin on six F, it has 6 F at 1.80 to 1.86 Å, where Al had 6 F at 1.80 Å.", "The defect's own relaxation in HSE06 gained 3.32 eV at +2, 0.59 eV at +1, 0.62 eV at 0, 0.22 eV at −1 and 0.01 eV at −2. Methods can differ by half an eV or more on such a carrier, even on one structure.", "At a charge of −1 the defect can capture an electron from the conduction-band bottom, which frees 7.49 eV. Its luminescence isn't settled, since its levels aren't, so these numbers are only for information. The atoms then move, by 3.3 amu^½ Å in mass-weighted distance, and give 2.65 eV to phonons, so the emission peaks at 4.84 eV. Of that relaxation, 0.66 eV is the correction for the cell's size, mostly for the ions' polarisation beyond it. The motion and its forces are only those within the cell. By the forces that set off that motion, the phonons' mean energy is 69 meV, and so the Huang–Rhys factor is 38. That makes the band 1.01 eV wide at half its height in the cold, and 1.08 eV at 300 K. The two states' parabolas cross 2.2 eV up, which is the classical barrier to capture without light. Any error in HSE06's gap passes into these energies."], "on DD-RSH-CAM": ["The defect's levels aren't settled, since at a charge of 0 a run didn't finish or didn't settle. The study goes on without counting those runs of the defect, so none of the numbers below is settled.", "Our DFT code then relaxed the perfect cell and ten of the defect's structures in DD-RSH-CAM, on the same lattice. The perfect cell's atoms moved by up to 0.14 Å, which gained 0.98 eV, and the defect's structures were given the same moves beforehand. The valence-band top and the gap of 15.53 eV are DD-RSH-CAM's by our DFT code for the crystal's own cell, whose atoms were relaxed likewise, but on a k-mesh and with its symmetry kept. That widened the gap by 0.12 eV. DD-RSH-CAM's share of exact exchange falls from 100% at short range to 51% at long range, which is the inverse of the crystal's electronic permittivity, and is half way between at 0.3 Å.", "At each structure's end our DFT code searched for a lower electronic state, with the net spin free. The atoms were held in that search, so it can miss a state that is lower only once they have moved. For the states that count it found none more than 0.03 eV lower.", "At a charge of +2 the defect was also relaxed from the structure and spin that it has in HSE06, which gave the state that counts, whose gain on relaxing is from there. At a charge of +1 the defect was also relaxed from the structure and spin that it has in HSE06, which gave no clearly lower state that it holds tightly. At a charge of 0 the defect was also relaxed from the structure and spin that it has in HSE06, which gave no clearly lower state that it holds tightly. At a charge of −1 the defect was also relaxed from the structure and spin that it has in HSE06, which gave no clearly lower state that it holds tightly.", "That puts (−1/−2) 5.57 eV below HSE06's conduction-band bottom. That study's energy at a charge of −1 isn't plain r²SCAN's, whose self-interaction tends to spread a carrier. The trapped hole's energy is taken from its orbital, as calculated in the same structure without that carrier.", "At a charge of −2, it has 6 F at 1.91 Å, where Al had 6 F at 1.77 Å. At a charge of −1, with one unpaired electron and 95% of the atoms' spin on one F, it has 6 F at 1.71 to 2.07 Å, where Al had 6 F at 1.77 Å, and lies 0.3 Å off the site. At a charge of 0, with two unpaired electrons and 95% of the atoms' spin on two F, it has 4 F at 1.69 to 1.93 Å, where Al had 6 F at 1.77 Å (of which 2 F are now 2.10 to 2.16 Å away), and lies 0.5 Å off the site. At a charge of +1, with three unpaired electrons and 95% of the atoms' spin on three F, it has 5 F at 1.67 to 1.93 Å, where Al had 6 F at 1.77 Å (of which 1 F is now 2.06 Å away), and lies 0.3 Å off the site. At a charge of +2, with four unpaired electrons and 95% of the atoms' spin on four F, it has 6 F at 1.79 to 1.95 Å, where Al had 6 F at 1.77 Å, and 4 F atoms have moved 0.6 to 0.7 Å off their sites.", "The defect's own relaxation in DD-RSH-CAM gained 1.36 eV at +2, 2.09 eV at +1, 2.37 eV at 0, 0.07 eV at −1 and 0.03 eV at −2. Methods can differ by half an eV or more on such a carrier, even on one structure.", "At a charge of −1 the defect can capture an electron from the conduction-band bottom, which frees 8.98 eV. Its luminescence isn't settled, since its levels aren't, so these numbers are only for information. The atoms then move, by 2.3 amu^½ Å in mass-weighted distance, and give 2.45 eV to phonons, so the emission peaks at 6.53 eV. Of that relaxation, 0.65 eV is the correction for the cell's size, mostly for the ions' polarisation beyond it. The motion and its forces are only those within the cell. By the forces that set off that motion, the phonons' mean energy is 63 meV, and so the Huang–Rhys factor is 39. That makes the band 0.93 eV wide at half its height in the cold, and 1.01 eV at 300 K. The two states' parabolas cross 4.4 eV up, which is the classical barrier to capture without light. Any error in DD-RSH-CAM's gap passes into these energies."]}, "run_times": ["HSE06 single point, with a search for lower states, in our DFT code, 2 runs (64 atoms): 44 to 109 s each on 8 vCPUs (AMD EPYC).", "HSE06 relaxation, with a search for lower states, in our DFT code, 12 runs (64 atoms): 71 to 2,984 s each on 8 vCPUs (AMD EPYC, Intel Xeon).", "HSE06 band edges of the host in our DFT code (8 atoms): 6 s on 16 vCPUs (AMD EPYC).", "HSE06 relaxation of the host's own cell in our DFT code (8 atoms): 19 s on 8 vCPUs (AMD EPYC).", "HSE06 band edges of the host in our DFT code (8 atoms): 10 s on 8 vCPUs (AMD EPYC).", "DD-RSH-CAM single point, with a search for lower states, in our DFT code, 2 runs (64 atoms): 92 to 190 s each on 8 vCPUs (AMD EPYC).", "DD-RSH-CAM relaxation, with a search for lower states, in our DFT code, 13 runs (64 atoms): 182 to 4,511 s each on 8 vCPUs (AMD EPYC, Intel Xeon).", "DD-RSH-CAM band edges of the host in our DFT code (8 atoms): 11 s on 16 vCPUs (AMD EPYC).", "DD-RSH-CAM relaxation of the host's own cell in our DFT code (8 atoms): 32 s on 8 vCPUs (AMD EPYC).", "DD-RSH-CAM band edges of the host in our DFT code (8 atoms): 18 s on 8 vCPUs (AMD EPYC)."]}